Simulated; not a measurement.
{"series": "Knocking atoms off bare Cu(111), then modified (added H: 18 in the cell, or 27.3 per nm²), along the normal", "what_changes": "the kicked atoms", "about": "These values are gathered from the members' own records, and the series may have further members that aren't given here. A pair of members is compared in the methods that have both. The methods disagree on it if two put it in opposite orders, each by more than any stated margin, and it's otherwise too close to tell if one is within that margin. Signs are counted likewise. A percentage is null where the mean size is within the margin. Agreement between methods doesn't show that they're right.", "quantities": [{"quantity": "the least kick that takes it off, in eV", "methods_and_checks": ["Molecular dynamics in r²SCAN in VASP, on few k-points, with each threshold found to within 3%. Where surfaces are compared, each has one site, chosen for its few bonds to the host, and beside a foreign atom if any is. It needn't be the easiest site. A group's atoms all get the same velocity, and the threshold for a recoil of just one of them could be quite different. A sample was searched again in other functionals. Three thresholds in r²SCAN were checked against electron-beam damage. A threshold's largest part is the energy to free an atom, which was checked by 24 elements' cohesive energies, without zero-point or spin–orbit terms. In r²SCAN those are a mean of 0.36 eV (6%) off, and the differences between elements 0.51 eV (25%), of which 94% have the right sign. The three thresholds meet the marks that were set beforehand, but those differences miss theirs, of 20%, so a comparison between elemental solids is rough."], "members": [{"member": "Cu from atom 36, with 13 bonds to Cu and H", "note": "CuH leaves. It probably has to squeeze past another atom. Its own record lists doubts.", "r²SCAN": 5.87}, {"member": "H from atom 73, with 3 bonds to Cu", "note": "Its own record lists doubts.", "r²SCAN": 2.66}]}, {"quantity": "the frozen removal energy, in eV", "methods_and_checks": ["In VASP, on few k-points. The energy to take the kicked atoms far away with every atom frozen, theirs and the slab's, as single points on the r²SCAN structure. The slab and the free atoms are each neutral, and each the lowest that a few starting spins led to. The other methods start from r²SCAN's electronic states, and only rVV10 has long-range dispersion. Nothing relaxes, so it's more than a desorption energy. It can't be measured."], "members": [{"member": "Cu from atom 36, with 13 bonds to Cu and H", "note": "Its own record lists doubts.", "r²SCAN": 4.82, "r²SCAN+rVV10": 5.07, "PBEsol": 5.09, "RPBE": 3.6}, {"member": "H from atom 73, with 3 bonds to Cu", "note": "Its own record lists doubts.", "r²SCAN": 2.51, "r²SCAN+rVV10": 2.55, "PBEsol": 2.61, "RPBE": 2.17}], "agreement": {"margin": 0.1, "all methods": {"on_each_member's_sign": {"agree": 2, "disagree": 0}, "on_each_pair's_order": {"agree": 1, "disagree": 0}}, "r²SCAN+rVV10 against r²SCAN": {"on_each_member's_sign": {"agree": 2, "disagree": 0}, "on_each_pair's_order": {"agree": 1, "disagree": 0}, "mean_difference": 0.145, "mean_absolute_difference_as_percent_of_the_mean_size": 4.0, "mean_absolute_difference_in_changes_between_members_as_percent_of_their_mean_size": 9.1}, "PBEsol against r²SCAN": {"on_each_member's_sign": {"agree": 2, "disagree": 0}, "on_each_pair's_order": {"agree": 1, "disagree": 0}, "mean_difference": 0.185, "mean_absolute_difference_as_percent_of_the_mean_size": 5.0, "mean_absolute_difference_in_changes_between_members_as_percent_of_their_mean_size": 7.4}, "RPBE against r²SCAN": {"on_each_member's_sign": {"agree": 2, "disagree": 0}, "on_each_pair's_order": {"agree": 1, "disagree": 0}, "mean_difference": -0.78, "mean_absolute_difference_as_percent_of_the_mean_size": 21.3, "mean_absolute_difference_in_changes_between_members_as_percent_of_their_mean_size": 38.1}}}]}